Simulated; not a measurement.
{"formula": "NbRh4Ga3", "space_group": "Pmma", "property": "Bader charges", "method": {"name": "r²SCAN, with Bader's analysis of the density", "program": "our DFT code", "known_error": "In our tests on over 100 crystals, our DFT code's and VASP's mean charges of an element differed by 0.01 e in the median, and by about 0.3 e at most, in perchlorates, where our DFT code's match a calculation with all the electrons."}, "notes": ["Sites are numbered by element in the order of the structure's list, and are given only where an element's atoms differ by 0.05 e or more.", "A Bader charge is not an oxidation state: in a salt it's usually smaller, and in an alloy it also counts how the atoms share the space.", "Our own script averages the atoms' charges, and gives any maximum of the density on a bond between two like atoms of a non-metal or metalloid to those atoms.", "Electrons between the atoms, as in an electride, count as an atom's unless the density has a maximum there."], "structure": {"cell": {"a": 8.816, "b": 5.803, "c": 4.458}, "sites": [["Nb", "2a", 0, 0, 0], ["Rh", "4h", 0, 0.2543, 0.5], ["Rh", "4k", 0.25, 0.2574, 0.0625], ["Ga", "2b", 0, 0.5, 0], ["Ga", "2e", 0.25, 0, 0.5489], ["Ga", "2f", 0.25, 0.5, 0.5533]], "relaxed_in": "r²SCAN", "starting_structure": "a calculated one from the Alexandria database"}, "values": {"mean_charges_e": {"Nb": 1.43, "Rh": -0.74, "Ga": 0.51}, "charges_of_unlike_sites_e": {"Ga1": 0.44, "Ga2": 0.48, "Ga3": 0.61}, "mean_basin_volumes_Å3": {"Nb": 12.3, "Rh": 16.7, "Ga": 11.7}}, "ground_state": {"method": "r²SCAN", "program": "our DFT code", "energy_above_hull_meV_per_atom": 44, "magnetic_order": "none"}, "run_times": {"this_property": ["Our DFT code, r²SCAN single point with Bader charges (16 atoms, 378 k-points): 25 s on 16 vCPUs (Intel Xeon)."]}}